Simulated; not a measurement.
{"formula": "MgGeP2", "space_group": "I-42d", "property": "point defect", "of": {"defect": "Sb on Ge's site"}, "method": {"name": "HSE06 supercell at one k-point, with the atoms held where r²SCAN left them after a search in PBEsol, and corrected for its size", "program": "VASP 6.6.1, with our DFT code for the band gap and the permittivities, and pydefect 0.10.1 for the correction", "known_error": "Twenty donors' levels were 0.13 eV from measured ones on average, but the eight deeper than 0.1 eV were 0.3 off and the worst 1.2."}, "notes": ["Charges from +1 to −1 were calculated, in a supercell of 48 atoms whose images lie 10.5 Å apart. There, at one mean-value k-point, away from Γ, VASP relaxed ten defect structures with PBEsol, and then, with r²SCAN, the best at each charge that the defect held. A relaxation stops, often at its first step in the second functional, once it is predicted to gain under 4 meV more in the first or 8 meV in the second, and that gain is counted. One that runs out of steps may have up to 50 meV left. The size correction (after Kumagai and Oba) uses a static permittivity of 10.4 to 11.0 by axis.", "Only the nearest neighbours are listed, so longer bonds may be left out.", "The remaining notes are on the crystal's structure and ground state.", "The gap in r²SCAN is typically 20 to 30% too narrow, by our tests."], "caution": "Some of these results are doubtful; see the notes after them.", "structure": {"cell": {"a": 5.765, "c": 10.616}, "sites": [["Mg", "4a", 0, 0, 0], ["Ge", "4b", 0, 0, 0.5], ["P", "8d", 0.2804, 0.25, 0.125]], "relaxed_in": "r²SCAN", "starting_structure": "a calculated one from the Materials Project"}, "values": {"host_band_gap_eV": 2.11, "stable_charges": [1, 0, -1], "transition_levels": [{"charges": "+1/0", "above_valence_band_eV": 1.77, "below_conduction_band_eV": 0.33}, {"charges": "0/-1", "above_valence_band_eV": 1.88, "below_conduction_band_eV": 0.22}]}, "ground_state": {"method": "r²SCAN", "program": "our DFT code", "energy_above_hull_meV_per_atom": 4, "magnetic_order": "none"}, "notes_on_the_results": {"notes": ["VASP then ran HSE06 on three of the defect's structures and on the perfect cell, with the atoms held. Those are the states that were stable in r²SCAN or might become so, and the hybrid hasn't tested any other charge. The valence-band top is the perfect cell's highest level, moved by r²SCAN's step from its k-point to the true top, and the gap of 2.1 eV is HSE06's by our DFT code.", "As the Fermi level rises through the gap, the defect's charge goes from +1 to 0, then −1. (+1/0) lies 1.77 eV above the valence-band top and 0.33 eV below the conduction-band bottom. (0/−1) lies 1.88 eV above the valence-band top and 0.22 eV below the conduction-band bottom.", "Counting from the valence-band top, the study from r²SCAN's energies, in the same gap, has (+1/0) at 1.64 eV; (0/−1) at 1.84 eV.", "At a charge of +1, it has 4 P at 2.49 Å, where Ge had 4 P at 2.33 Å. At a charge of 0, with one unpaired electron and 69% of the atoms' spin on two P and one Sb, it has 4 P at 2.53 to 2.60 Å, where Ge had 4 P at 2.33 Å. At a charge of −1, it has 4 P at 2.55 to 2.63 Å, where Ge had 4 P at 2.33 Å, and lies 0.5 Å off the site, and one P atom has moved 0.7 Å away from the defect's site.", "The charge 0 is stable by only 0.05 eV, which is within this method's error, so it may not be stable at all."]}, "run_times": {"this_property": ["Our DFT code, r²SCAN single point (8 atoms, 75 k-points): 6 s on 4 vCPUs (AMD EPYC).", "Our DFT code, HSE06 single point with band energies (8 atoms, 75 k-points, bands at 2 k-points): 31 s on 16 vCPUs (AMD EPYC).", "Our DFT code, r²SCAN single point with band energies (8 atoms, 5×5×5 k-mesh, bands at 4 k-points): 6 s on 4 vCPUs (AMD EPYC).", "Our DFT code, r²SCAN DFPT Γ-point phonons, permittivity and Born charges with their ground state (8 atoms, 5×5×5 k-mesh, further k-points of its own for the field's response): 55 s on 4 vCPUs (AMD EPYC 9R45).", "pydefect, finite-size charge corrections, 17 runs: 2 to 5 s each on 4 vCPUs, summing to 41 s.", "Its runs, timed or not, include those on the perfect crystal, and the semilocal search for the defect's structures."]}}